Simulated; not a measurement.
{"title": "Si₂H₆(g) → Si₂H₅* + H*, at the two atoms of one dimer (bare Si and bare Si) on Si(001)-2×1, with one Ge atom in the nearest like top site that isn't bonded to the site", "sort": "dissociative adsorption", "process": "epitaxy on Si from the vapour, or its doping, pretreatment or contamination", "equation": "Si₂H₆(g) → Si₂H₅* + H*", "surface": "Si(001)-2×1, with one Ge atom in the nearest like top site that isn't bonded to the site: rows of dimers, eight to a cell. It is clean. The site is the two atoms of one dimer (Si and Si), which are bare. In the equation, * marks a group on the surface.", "molecules": ["disilane"], "series": [{"series": "dissociative adsorption, as a guest atom changes (reaction: Si₂H₆(g) → Si₂H₅* + H*; crystal: Si; face: (001)-2×1; cover of the other sites: none; at the two atoms of one dimer (bare Si and bare Si))", "what_changes": "a guest atom", "here": "with one Ge atom in the nearest like top site that isn't bonded to the site"}, {"series": "dissociative adsorption, as the reaction changes (crystal: Si; face: (001)-2×1; cover of the other sites: none; a guest atom: with one Ge atom in the nearest like top site that isn't bonded to the site; at the two atoms of one dimer (bare Si and bare Si))", "what_changes": "the reaction", "here": "Si₂H₆(g) → Si₂H₅* + H*"}], "method": {"slab": "The slab has 7 atomic layers, and was built at the bulk's r²SCAN+rVV10 lattice constants. Its lowest two layers are held, as is the underside's ending of H. The top's reconstruction and cover were chosen, and weren't tested against others. For this record DFT relaxed all but the 64 held atoms of the slab's 144 (GeSi₁₁₁H₃₂), in a periodic cell of 15.37 by 15.37 Å at 90° (2.36 nm²) that is 27.5 Å high.", "dft": "Plane-wave PAW DFT in our DFT code, with a cutoff of 510 eV (around which the plane waves fade out), the single k-point (0.25, 0.25), Gaussian smearing of 0.02 eV and a dipole correction. Each gas is one molecule in a box, at the same cutoff. Structures were converged on r²SCAN+rVV10's own forces, to 0.03 eV/Å unless a doubt says otherwise, by our optimiser, in which a learned potential only chooses the next point. Each energy is then a single point with a search for lower electronic states, magnetic ones included. The values in HSE06-D3(BJ), rev-vdW-DF2 and RPBE are such single points on r²SCAN+rVV10's structures, and not those methods' own minima or saddles. RPBE has no dispersion term, so can put a state that dispersion binds, as it does a large adsorbed molecule, far too high.", "search": "Paths were searched with the potential PET-MAD (PET-MAD-S 1.6, learned from r²SCAN without spin), with D3(BJ) added. From 2 choices of reacting atoms it relaxed 220 poses with the bonds half made, tried to climb from 34 of them to saddles, and drove the bonds from 20 other starts, and found 13 paths, repeats included. Some of those tries were on this slab with its other bare atoms of group IV capped by H, since the potential can let them catch the fragments. A saddle from there was only a first guess on the bare slab. 3 of the lowest paths were then tried in DFT. The record gives one that runs downhill from the gas if there is one, and otherwise the lowest, preferring those without side reactions. Each saddle has a negative curvature in DFT, and was followed down on both sides. A lower path, or another reaction altogether, may exist. Any barrier between the gas and the path's start wasn't searched for in DFT.", "zero_point_terms": "They are harmonic, from the vibrations of 14 atoms at and around the reacting bonds, with all the others held. Each is for r²SCAN+rVV10's own states, and needn't suit a method whose value is between others.", "warnings": "The optimiser's points go through the program's interface for dynamics, which can warn of a trajectory's energy whenever the search jumps to an unrelated structure. A real change of electronic state at a given structure shows against its single point, and is then listed as a doubt."}, "known_errors": ["This sort of step missed our check against measurements. Against 3 measured activation energies of hydrides' and HCl's sticking on Si(001) and Ge(001), with zero-point terms added and the lowest of our mechanisms for each, r²SCAN+rVV10 was off by 0.33 eV on average (98% of their mean size), and too low in each. On the same structures the error was 0.26 eV (77%) in HSE06-D3(BJ), 0.21 eV (62%) in rev-vdW-DF2, 0.19 eV (57%) in RPBE. An apparent activation energy of sticking is only a rough measure of the saddle's energy from the gas.", "In 94 random steps of this kind, a second search with two to four times the tries found a path more than 0.1 eV lower, or one with no barrier, in 6, where barriers averaged 1.0 eV. Six slower ones hadn't ended, and neither search can find a mechanism that wasn't among its routes.", "On our structures, mostly of non-metals, VASP's single points repeated 133 of r²SCAN+rVV10's barriers to 0.008 eV on average (1% of their mean size), and 159 reaction energies to 0.012 eV (1%). A finer k-mesh moved such values by under 0.01 eV on average (under 1%), and by 0.17 eV at most.", "Energies are electronic ones, extrapolated to no smearing, with no zero-point, thermal or entropy terms and no spin–orbit coupling. They hold for this slab and coverage, and the slab's size wasn't varied for this case."], "doubts": ["Some of these results are doubtful; see the notes after them."], "reacting_bonds": {"site_and_mechanism": "Si₂H₅ goes to a surface Si atom and H to the other", "bonds_to_form": ["Si146–Si12", "H147–Si11"], "bonds_to_break": ["Si146–H147"]}, "outcome": "One saddle was found on the path.", "values": [{"quantity": "barrier", "definition": "The energy of the saddle less that of the adsorbed complex. The path itself starts 0.07 eV above the latter, and no barrier between those two was calculated.", "eV": {"r²SCAN+rVV10": 0.2, "HSE06-D3(BJ)": 0.25, "rev-vdW-DF2": 0.28, "RPBE": 0.21}, "agreement": "The slab's 3 methods with dispersion span 0.08 eV, or 40% of r²SCAN+rVV10's value.", "zero_point_term_to_add_eV": {"r²SCAN+rVV10": -0.02}}, {"quantity": "saddle's energy from the gas", "definition": "The energy of the saddle less that of the reactants apart. It's negative where the saddle lies below the gas's level.", "eV": {"r²SCAN+rVV10": -0.43, "HSE06-D3(BJ)": -0.58, "rev-vdW-DF2": -0.32, "RPBE": 0.33}, "agreement": "The slab's 3 methods with dispersion agree on the sign, and span 0.26 eV, or 60% of r²SCAN+rVV10's value. RPBE, without dispersion, has the opposite sign to r²SCAN+rVV10.", "zero_point_term_to_add_eV": {"r²SCAN+rVV10": 0.0}}, {"quantity": "reverse barrier", "definition": "The energy of the saddle less that of the path's end.", "eV": {"r²SCAN+rVV10": 2.08, "HSE06-D3(BJ)": 2.08, "rev-vdW-DF2": 1.95, "RPBE": 1.9}, "agreement": "The slab's 3 methods with dispersion span 0.13 eV, or 6% of r²SCAN+rVV10's value.", "zero_point_term_to_add_eV": {"r²SCAN+rVV10": -0.04}}, {"quantity": "largest rise", "definition": "Each method's own largest rise from one state to a later one, between the reactants and the products, among the states that it calculated. In r²SCAN+rVV10 it's from the adsorbed complex to the saddle.", "eV": {"r²SCAN+rVV10": 0.2, "HSE06-D3(BJ)": 0.25, "rev-vdW-DF2": 0.28, "RPBE": 0.33}, "agreement": "The slab's 3 methods with dispersion span 0.08 eV, or 40% of r²SCAN+rVV10's value.", "zero_point_term_to_add_eV": {"r²SCAN+rVV10": -0.02}}, {"quantity": "adsorption energy", "definition": "The energy of the adsorbed complex less that of the reactants apart. It's negative where the gas binds, before it reacts. Only places near the reacting sites were searched.", "eV": {"r²SCAN+rVV10": -0.63, "HSE06-D3(BJ)": -0.83, "rev-vdW-DF2": -0.61, "RPBE": 0.13}, "agreement": "The slab's 3 methods with dispersion agree on the sign, and span 0.22 eV, or 35% of r²SCAN+rVV10's value. RPBE, without dispersion, has the opposite sign to r²SCAN+rVV10.", "zero_point_term_to_add_eV": {"r²SCAN+rVV10": 0.02}}, {"quantity": "reaction energy", "definition": "The energy of the path's end less that of the reactants apart. It's negative where the step releases energy. The product is the minimum in which this path ends, and may not be the lowest.", "eV": {"r²SCAN+rVV10": -2.51, "HSE06-D3(BJ)": -2.66, "rev-vdW-DF2": -2.28, "RPBE": -1.57}, "agreement": "The slab's 3 methods with dispersion agree on the sign, and span 0.38 eV, or 15% of r²SCAN+rVV10's value. RPBE, without dispersion, has the same sign as r²SCAN+rVV10.", "zero_point_term_to_add_eV": {"r²SCAN+rVV10": 0.04}}, {"quantity": "reaction energy to the lowest product found", "definition": "The same equation's energy, to the lowest product of a separate search over sites and conformers, which a learned potential proposed and DFT relaxed. No path to that product was calculated. This case's series take this value. Its route or site, before it relaxed: Si₂H₅ goes to a surface Si atom and H to the other. In it Si11 is bonded to H147, Si23, Si27 and Si12; Si12 is bonded to Si146, Si24, Si28 and Si11; Si146 is bonded to H148, H149, Si12 and Si145; H147 is bonded to Si11.", "eV": {"r²SCAN+rVV10": -2.59, "HSE06-D3(BJ)": -2.7, "rev-vdW-DF2": -2.33, "RPBE": -1.67}, "agreement": "The slab's 3 methods with dispersion agree on the sign, and span 0.37 eV, or 14% of r²SCAN+rVV10's value. RPBE, without dispersion, has the same sign as r²SCAN+rVV10."}], "rate_constants": {"about": "log₁₀ of rates in s⁻¹ over one saddle at one site, by harmonic transition-state theory. Each takes its method's energies, and r²SCAN+rVV10's quantum vibrations of the atoms that the zero-point terms cover, with those under 50 cm⁻¹ raised to that. The spread is that of the methods with dispersion. It isn't the whole error, since tunnelling, other paths, anharmonic motion and the other atoms' entropy are left out. None is given where a barrier is too low for the theory, or from a molecule that the method binds by under 3kT. They haven't been checked against measurements, and aren't rates of growth or etching.", "tables": [{"of": "From the gas over the saddle. It's for a free site and an ideal gas at 1 Torr, and holds while adsorbed molecules mostly desorb again. None is given where they would mostly fill the site.", "rates": [{"celsius": 400, "log10_per_second": {"r²SCAN+rVV10": 4.0, "HSE06-D3(BJ)": null, "rev-vdW-DF2": 3.1, "RPBE": -1.8}}, {"celsius": 600, "log10_per_second": {"r²SCAN+rVV10": 3.3, "HSE06-D3(BJ)": 4.2, "rev-vdW-DF2": 2.7, "RPBE": -1.1}, "spread_in_decades": 1.5}, {"celsius": 800, "log10_per_second": {"r²SCAN+rVV10": 3.0, "HSE06-D3(BJ)": 3.7, "rev-vdW-DF2": 2.5, "RPBE": -0.6}, "spread_in_decades": 1.2}, {"celsius": 1000, "log10_per_second": {"r²SCAN+rVV10": 2.8, "HSE06-D3(BJ)": 3.4, "rev-vdW-DF2": 2.4, "RPBE": -0.2}, "spread_in_decades": 1.0}]}, {"of": "From the adsorbed complex over the saddle. The molecule can desorb instead, so this doesn't rank gases by how readily they react.", "rates": [{"celsius": 400, "log10_per_second": {"r²SCAN+rVV10": 10.2, "HSE06-D3(BJ)": 9.9, "rev-vdW-DF2": 9.6, "RPBE": null}, "spread_in_decades": 0.6}, {"celsius": 600, "log10_per_second": {"r²SCAN+rVV10": 10.5, "HSE06-D3(BJ)": 10.2, "rev-vdW-DF2": 10.0, "RPBE": null}, "spread_in_decades": 0.5}, {"celsius": 800, "log10_per_second": {"r²SCAN+rVV10": 10.7, "HSE06-D3(BJ)": 10.5, "rev-vdW-DF2": 10.3, "RPBE": null}, "spread_in_decades": 0.4}, {"celsius": 1000, "log10_per_second": {"r²SCAN+rVV10": 10.8, "HSE06-D3(BJ)": 10.6, "rev-vdW-DF2": 10.5, "RPBE": null}, "spread_in_decades": 0.3}]}, {"of": "Backwards from the path's end over the saddle.", "rates": [{"celsius": 400, "log10_per_second": {"r²SCAN+rVV10": -2.5, "HSE06-D3(BJ)": -2.5, "rev-vdW-DF2": -1.6, "RPBE": -1.2}, "spread_in_decades": 0.9}, {"celsius": 600, "log10_per_second": {"r²SCAN+rVV10": 1.0, "HSE06-D3(BJ)": 1.0, "rev-vdW-DF2": 1.8, "RPBE": 2.1}, "spread_in_decades": 0.8}, {"celsius": 800, "log10_per_second": {"r²SCAN+rVV10": 3.3, "HSE06-D3(BJ)": 3.2, "rev-vdW-DF2": 3.8, "RPBE": 4.1}, "spread_in_decades": 0.6}, {"celsius": 1000, "log10_per_second": {"r²SCAN+rVV10": 4.8, "HSE06-D3(BJ)": 4.8, "rev-vdW-DF2": 5.3, "RPBE": 5.5}, "spread_in_decades": 0.5}]}]}, "notes": ["HSE06-D3(BJ)'s values are less sure, since the program warned of the surface before the step, the saddle, the path's end and the adsorbed complex (dispersion reference change)."], "states": {"about": "All of these are r²SCAN+rVV10's, unless a key names another method. An atom's number is its place in the cell, and a bonded neighbour is any atom within about 1.3 times the sum of the covalent radii, which at a saddle can be a mere contact. Energies count from the surface before the step, with any arriving gas far away. An imaginary wavenumber is from DFT's curvature along a direction that the optimiser's model gave, so its size is a lower limit. Stiff vibrations are the harmonic ones above 1300 cm⁻¹, of the atoms around the reacting bonds alone. Bader's charges are left out where their basins were doubtful, and on a slab with covalent bonds between like atoms, where their signs can mislead. Löwdin's are on another scale, and are too positive by the electrons that their orbitals miss, as their mean shows. A slab's gap and edges are those of the whole thin slab at its k-points, surface states and underside included, so they aren't the material's own. Those points omit Γ, so they can overstate even the slab's gap, and serve only to compare states. Where a molecule has no bound empty level, its LUMO is a state of its box. The dipole is the whole cell's, and is positive where its positive end is on top.", "in_order": [{"state": "the surface before the step", "is": "a minimum", "bonded_neighbours_Å": {"Si11": "Si23 2.32, Si27 2.33, Si12 2.34", "Si12": "Si11 2.34, Si28 2.39, Si24 2.39"}, "loewdin_charges_e": {"Si11": 0.24, "Si12": -0.13, "mean of all atoms": 0.04}, "gap_eV": {"r²SCAN+rVV10": 0.59, "HSE06-D3(BJ)": 0.97}, "band_edges_from_the_vacuum_eV": {"r²SCAN+rVV10": {"highest_filled": -5.33, "lowest_empty": -4.74}, "HSE06-D3(BJ)": {"highest_filled": -5.49, "lowest_empty": -4.53}}, "dipole_e_Å": -0.3}, {"state": "the arriving gas", "is": "a molecule of Si₂H₆", "lengths_Å": {"Si146–H147": 1.48}, "stiff_vibrations_per_cm": [2209, 2214, 2215, 2216, 2224, 2225], "bonded_neighbours_Å": {"Si146": "H149 1.48, H148 1.48, H147 1.48, Si145 2.34", "H147": "Si146 1.48"}, "loewdin_charges_e": {"Si146": 0.4, "H147": -0.07, "mean of all atoms": 0.05}, "homo_lumo_gap_eV": {"r²SCAN+rVV10": 7.19, "HSE06-D3(BJ)": 7.45}}, {"state": "the adsorbed complex", "is": "a minimum off the path, the lowest that was found with the gas whole, which may lie at another site", "energy_eV": -0.63, "lengths_Å": {"Si146–H147": 1.48, "H152–Si14": 1.79, "Si145–Si14": 3.14}, "stiff_vibrations_per_cm": [1841, 2211, 2220, 2229, 2229, 2249], "bonded_neighbours_Å": {"Si14": "H152 1.79, Si30 2.35, Si26 2.35, Si13 2.40", "Si145": "H151 1.48, H150 1.48, H152 1.56, Si146 2.34", "Si146": "H149 1.48, H147 1.48, H148 1.48, Si145 2.34", "H147": "Si146 1.48", "H152": "Si145 1.56, Si14 1.79"}, "loewdin_charges_e": {"Si14": 0.24, "Si145": 0.5, "Si146": 0.4, "H147": -0.07, "H152": -0.09, "mean of all atoms": 0.04}, "gap_eV": {"r²SCAN+rVV10": 0.61, "HSE06-D3(BJ)": 0.99}, "dipole_e_Å": 0.06, "other_bonds_since_the_reactants": "Si14–H152 formed"}, {"state": "the path's start", "is": "a minimum", "energy_eV": -0.56, "lengths_Å": {"Si146–Si12": 3.42, "H147–Si11": 1.75, "Si146–H147": 1.57}}, {"state": "the saddle", "is": "a saddle", "energy_eV": -0.43, "lengths_Å": {"Si146–Si12": 2.91, "H147–Si11": 1.62, "Si146–H147": 1.69}, "angles_deg": {"H147–Si146–Si12": 78, "Si146–H147–Si11": 119}, "imaginary_wavenumber_per_cm": 139, "stiff_vibrations_per_cm": [1657, 1755, 2135, 2197, 2219, 2230], "bonded_neighbours_Å": {"Si11": "H147 1.62, Si27 2.34, Si23 2.36, Si12 2.40, Si146 2.85", "Si12": "Si28 2.36, Si24 2.39, Si11 2.40, Si146 2.91", "Si146": "H148 1.48, H149 1.50, H147 1.69, Si145 2.33, Si11 2.85, Si12 2.91", "H147": "Si11 1.62, Si146 1.69"}, "loewdin_charges_e": {"Si11": 0.23, "Si12": -0.19, "Si146": 0.47, "H147": -0.05, "mean of all atoms": 0.04}, "gap_eV": {"r²SCAN+rVV10": 0.65, "HSE06-D3(BJ)": 1.03}, "dipole_e_Å": 0.04}, {"state": "the path's end", "is": "a minimum", "energy_eV": -2.51, "lengths_Å": {"Si146–Si12": 2.34, "H147–Si11": 1.49, "Si146–H147": 3.89}, "stiff_vibrations_per_cm": [1797, 2151, 2176, 2191, 2205, 2221], "bonded_neighbours_Å": {"Si11": "H147 1.49, Si27 2.36, Si23 2.36, Si12 2.41", "Si12": "Si146 2.34, Si28 2.36, Si24 2.37, Si11 2.41", "Si146": "H149 1.49, H148 1.49, Si12 2.34, Si145 2.35", "H147": "Si11 1.49"}, "loewdin_charges_e": {"Si11": 0.16, "Si12": 0.02, "Si146": 0.27, "H147": -0.04, "mean of all atoms": 0.04}, "gap_eV": {"r²SCAN+rVV10": 0.64, "HSE06-D3(BJ)": 1.02}, "dipole_e_Å": 0.03, "other_bonds_since_the_reactants": "Si16–H151 formed"}]}, "structures": {"about": "Positions in Å of the reacting groups and the atoms that hold them, with the vacuum along +z. The slab is periodic in its plane, so two bonded atoms may be printed a cell apart. The minima and saddles are r²SCAN+rVV10's.", "the path's start": "Si11 8.59 7.71 14.68; Si12 10.92 7.67 15.24; Si16 10.53 11.51 14.55; Si23 7.79 5.67 13.82; Si24 11.43 5.85 13.79; Si27 7.81 9.72 13.76; Si28 11.43 9.50 13.79; Si145 10.14 9.38 18.17; Si146 8.50 7.79 17.65; H147 7.84 7.98 16.24; H148 8.96 6.38 17.66; H149 7.26 7.90 18.46; H150 11.21 8.65 18.90; H151 10.71 10.09 16.99; H152 9.52 10.38 19.07", "the saddle": "Si11 8.54 7.73 14.70; Si12 10.89 7.77 15.13; Si16 10.57 11.49 14.66; Si23 7.80 5.66 13.83; Si24 11.45 5.85 13.82; Si27 7.80 9.73 13.71; Si28 11.40 9.55 13.66; Si145 10.75 10.10 17.62; Si146 9.18 8.39 17.40; H147 8.05 7.92 16.24; H148 9.68 7.10 17.95; H149 7.95 8.78 18.16; H150 11.97 9.50 18.21; H151 11.23 10.78 16.31; H152 10.26 11.26 18.41", "the path's end": "Si11 8.34 7.71 14.95; Si12 10.75 7.72 14.95; Si16 10.53 11.52 14.71; Si23 7.80 5.71 13.81; Si24 11.44 5.79 13.77; Si27 7.80 9.69 13.78; Si28 11.38 9.59 13.67; Si145 12.22 10.46 17.10; Si146 11.68 8.17 17.05; H147 7.87 7.72 16.37; H148 12.99 7.50 17.24; H149 10.81 7.84 18.21; H150 13.45 10.76 16.33; H151 11.13 11.32 16.40; H152 12.28 11.10 18.44"}, "notes_on_the_results": {"doubts": ["The program warned of the lowest product in HSE06-D3(BJ) (dispersion reference change)."]}, "run_times": ["relaxations with the learned potential PET-MAD and D3(BJ) (144 atoms): 27 s on 8 vCPUs (Intel Xeon).", "r²SCAN+rVV10 relaxation in our DFT code, with the learned potential PET-MAD choosing the steps, 12 runs (144 to 152 atoms): 50 to 158 s each on 16 vCPUs (AMD EPYC).", "r²SCAN+rVV10 single point in our DFT code, with a search for lower electronic states, 15 runs (144 to 152 atoms): 141 to 406 s each on 16 vCPUs (AMD EPYC, AMD EPYC 9755).", "search for the step's paths with the learned potential PET-MAD and D3(BJ), 2 runs (152 to 166 atoms): 2,951 to 3,521 s each on 16 vCPUs (AMD EPYC, Intel Xeon).", "r²SCAN+rVV10 relaxation of a molecule in our DFT code, with the learned potential PET-MAD choosing the steps (8 atoms): 16 s on 8 vCPUs (AMD EPYC).", "r²SCAN+rVV10 single point of a molecule in our DFT code, with a search for lower electronic states (8 atoms): 25 s on 8 vCPUs (AMD EPYC).", "r²SCAN+rVV10 search for saddles and their ends in our DFT code, with the learned potential PET-MAD choosing the steps (152 atoms): 801 s on 16 vCPUs (AMD EPYC).", "search for the lowest product with the learned potential PET-MAD and D3(BJ) (152 atoms): 540 s on 16 vCPUs (Intel Xeon).", "rev-vdW-DF2 single point in our DFT code, with a search for lower electronic states, 2 runs (144 to 152 atoms): 64 to 166 s each on 16 vCPUs (AMD EPYC, AMD EPYC 9755).", "RPBE single point in our DFT code, with a search for lower electronic states, 2 runs (144 to 152 atoms): 53 to 73 s each on 16 vCPUs (AMD EPYC).", "HSE06-D3(BJ) single point in our DFT code, with a search for lower electronic states (152 atoms): 21 s on one H100.", "rev-vdW-DF2 single point of a molecule in our DFT code, with a search for lower electronic states (8 atoms): 11 s on 8 vCPUs (AMD EPYC).", "RPBE single point of a molecule in our DFT code, with a search for lower electronic states (8 atoms): 6 s on 8 vCPUs (AMD EPYC).", "HSE06-D3(BJ) single point of a molecule in our DFT code, with a search for lower electronic states (8 atoms): 13 s on 8 vCPUs (AMD EPYC).", "HSE06-D3(BJ) single point in our DFT code, with a search for lower electronic states (144 atoms): 20 s on one H200.", "rev-vdW-DF2 single points on 3 structures in our DFT code, with a search for lower electronic states (152 atoms): 195 s on 16 vCPUs (AMD EPYC).", "RPBE single points on 3 structures in our DFT code, with a search for lower electronic states (152 atoms): 209 s on 16 vCPUs (AMD EPYC).", "HSE06-D3(BJ) single points on 3 structures in our DFT code, with a search for lower electronic states (152 atoms): 68 s on one H200.", "r²SCAN+rVV10 force constants by finite differences in our DFT code, 4 runs (144 to 152 atoms): 706 to 1,177 s each on 16 vCPUs (AMD EPYC, Intel Xeon).", "r²SCAN+rVV10 force constants by finite differences in our DFT code (8 atoms): 80 s on 8 vCPUs (AMD EPYC)."]}